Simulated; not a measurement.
{"formula": "Ba2YbOsO6", "space_group": "Fm-3m", "property": "a calculation that gave no result", "of": {"calculation": "an absorption spectrum", "settings": {"gap": "HSE06", "wavelength": 589, "thickness": 500}}, "method": {"name": "an absorption spectrum, for the crystal as relaxed in r²SCAN", "program": "dft"}, "notes": ["The remaining notes are on the crystal's structure and ground state.", "r²SCAN binds trivalent Yb too weakly, by about 0.6 eV for each Yb atom beyond its usual error, and divalent YbCl₂ by 0.4, in our tests against measurement. It also puts Yb's filled 4f levels too high, which narrows the gap of a compound of divalent Yb or closes it.", "The ground state's two gaps alone don't show whether spin–orbit coupling has inverted the bands.", "Beside the open 4f shell of trivalent Ce, Eu or Yb, the gap in r²SCAN usually opens at the 4f levels, and was 4 to 8 times too narrow in our tests on five oxides.", "The magnetic orders were compared without spin–orbit coupling, which is strong on Os, and can change which is lowest.", "r²SCAN can choose the wrong magnetic order, or give one to a crystal that really has none."], "caution": "The crystal's structure or ground state is in some doubt; see the notes after the results.", "structure": {"cell": {"a": 8.32}, "sites": [["Ba", "8c", 0.25, 0.25, 0.25], ["Yb", "4a", 0, 0, 0], ["Os", "4b", 0.5, 0.5, 0.5], ["O", "24e", 0.2642, 0, 0]], "relaxed_in": "r²SCAN", "starting_structure": "a calculated one from the Alexandria database"}, "ground_state": {"method": "r²SCAN", "program": "dft", "energy_above_hull_meV_per_atom": 0, "magnetic_order": "antiferromagnetic", "kind_of_order_is_decided_in_this_method": false}, "notes_on_the_results": {"notes": ["It stopped with an error.", "The remaining notes are on the crystal's structure and ground state.", "The magnetic order is undecided, since the states that were compared may fill their orbitals differently.", "A distortion to a lower symmetry shifts atoms by up to 0.03 Å, which is averaged out in the structure that is given."]}, "run_times": {"this_calculation": ["r²SCAN single point with independent-particle optics, with its SCF unconverged, 3 runs (20 atoms, 294 k-points, spin-polarised): from 8.1 min (1 k-point for the optics, 64 empty bands) to 12 min (102 empty bands) on 16 vCPUs (Intel Xeon), summing to 31 min.", "r²SCAN single point with independent-particle optics, stopped by an error (20 atoms, 294 k-points, 102 empty bands, spin-polarised): 11 min on 16 vCPUs (Intel Xeon).", "r²SCAN single point with independent-particle optics, stopped by an error (20 atoms, 294 k-points, 102 empty bands, spin-polarised): 26 min on 32 vCPUs (Intel Xeon).", "r²SCAN single point with independent-particle optics (20 atoms, 294 k-points, 1 k-point for the optics, 64 empty bands, spin-polarised): 19 min on 32 vCPUs (Intel Xeon).", "Together these used 35 vCPU-hours."]}}